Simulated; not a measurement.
{"formula": "MnFe4Ni15", "space_group": "P4/mmm", "property": "relaxed structure and formation energy", "method": {"name": "r²SCAN", "program": "dft", "known_error": "On magnetic metals in our tests, it missed measured formation enthalpies by 0.08 eV per atom and volumes by 2% on average. Its competing phases and elements may have used any of our builds. Put on one zero, their energies agreed within 0.13 meV per atom in nine of ten, but about one magnetic run in fifty ended in another state."}, "notes": ["A learned potential took the relaxation's first steps, and DFT finished it. No distortion of lower symmetry was looked for, except any that an order of spins or orbitals brings, so the crystal may be unstable against one.", "The hull is built from a list of measured and predicted phases of these elements, in the same method. Most of those were relaxed by a learned potential and then loosely by DFT, which in a few left the potential's cell as it was.", "In our tests the cohesive energies of 22 transition metals missed by 0.4 eV per atom on average, and a compound carries its elements' errors in proportion.", "The states at the Fermi level are averaged over about 0.1 eV.", "A label such as Fe1 counts that element's sites, in the structure's order.", "Our list of phases has no other structure of this formula, so none was compared.", "r²SCAN puts the magnetic metals Cr, Fe and Co too low in energy beside many of their compounds, so one that has been made can seem unstable, most of all where that element is among its competing phases. In our tests, the formation energies of CoSb, Co₂P, Zr₂Co, HfCo₂, FeGe, FeSi and Cr₃Si lay about 0.1 to 0.2 eV per atom above measured ones, but those of Pt's alloys with Cr or Fe (CrPt₃, FePt, FePt₃ and Fe₃Pt) lay about as far below.", "r²SCAN can give a metal moments that are too large, or that the real one lacks, and can choose the wrong order."], "values": {"formation_energy_eV_per_atom": -0.15, "energy_above_hull_meV_per_atom": 0, "cohesive_energy_eV_per_atom": 4.73, "band_gap_eV": 0.0, "states_at_fermi_level_per_eV_per_atom": 0.52, "unenhanced_sommerfeld_coefficient_mJ_per_K2_per_mol_of_atoms": 1.23, "density_g_per_cm3": 8.82, "volume_Å3_per_atom": 10.91, "magnetic_order": "ferromagnetic", "kind_of_order_is_decided_in_this_method": true, "net_moment_μB_per_formula_unit": 26.83, "dimensions_of_bonding": 3, "is_polar": false, "nearest_neighbours_Å": {"Fe–Ni": 2.46, "Ni–Ni": 2.48, "Mn–Ni": 2.49}, "neighbours": {"Mn": "12 Ni (4 at 2.49 and 8 at 2.52 Å) [cuboctahedron]", "Fe1 and Fe2": "12 Ni at 2.46 to 2.50 Å [cuboctahedron]", "Ni1": "4 Mn at 2.49 Å and 8 Ni at 2.52 Å [cuboctahedron]", "Ni2, Ni3, Ni4 and Ni6": "8 Ni at 2.48 to 2.49 Å and 4 Fe at 2.48 to 2.50 Å [cuboctahedron]", "Ni5": "2 Fe at 2.46 Å, 8 Ni (2 at 2.48, 4 at 2.49 and 2 at 2.52 Å) and 2 Mn at 2.52 Å [cuboctahedron]"}, "shortest_distances_of_other_pairs_Å": {"Fe–Fe": 3.51, "Mn–Mn": 3.52, "Mn–Fe": 3.53}, "lowest_mixture_of_other_formulas": [{"formula": "MnFe2Ni9", "space_group": "P4/mmm", "share_of_atoms": 0.6, "formation_energy_eV_per_atom": -0.164, "structure_is_from": "Alexandria"}, {"formula": "FeNi3", "space_group": "Pm-3m", "share_of_atoms": 0.4, "formation_energy_eV_per_atom": -0.13, "structure_is_from": "the Materials Project"}], "energy_above_that_mixture_meV_per_atom": 0}, "structure": {"cell": {"a": 3.521, "c": 17.6}, "sites": [["Mn", "1a", 0, 0, 0], ["Fe", "2g", 0, 0, 0.2004], ["Fe", "2g", 0, 0, 0.4003], ["Ni", "1c", 0.5, 0.5, 0], ["Ni", "2e", 0, 0.5, 0.5], ["Ni", "2h", 0.5, 0.5, 0.2018], ["Ni", "2h", 0.5, 0.5, 0.4005], ["Ni", "4i", 0, 0.5, 0.1027], ["Ni", "4i", 0, 0.5, 0.3009]], "relaxed_in": "r²SCAN", "before_relaxation": {"source": "a calculated one from the Alexandria database", "space_group": "P4/mmm", "cell": {"a": 3.555, "c": 17.674}, "sites": [["Mn", "1a", 0, 0, 0], ["Fe", "2g", 0, 0, 0.2004], ["Fe", "2g", 0, 0, 0.4002], ["Ni", "1c", 0.5, 0.5, 0], ["Ni", "2e", 0, 0.5, 0.5], ["Ni", "2h", 0.5, 0.5, 0.2013], ["Ni", "2h", 0.5, 0.5, 0.4003], ["Ni", "4i", 0, 0.5, 0.1023], ["Ni", "4i", 0, 0.5, 0.3007]]}}, "notes_on_the_results": {"notes": ["The formation energy is relative to antiferromagnetic δ-Mn (lower in r²SCAN than its usual form), ferromagnetic bcc Fe and ferromagnetic fcc Ni.", "The relaxed crystal is itself among the listed phases, one from Alexandria."]}, "run_times": {"relaxation_and_ground_state": ["The learned potential PET-OMat, first guess at the structure, which DFT may not use (20 atoms): 8 s on 4 vCPUs (Intel Xeon).", "r²SCAN single point (20 atoms, 50 k-points, spin-polarised): 24 s on 4 vCPUs (Intel Xeon).", "r²SCAN single point, 29 runs (spin-polarised): from 19 s (20 atoms, 256 k-points, light settings) to 4.5 min (80 atoms, 64 k-points, light settings) on 16 vCPUs, summing to 39 min.", "r²SCAN relaxation, 2 runs (spin-polarised): 56 s (20 atoms, 256 k-points, 5 steps) and 1.8 min (40 atoms, 288 k-points, 6 steps) on 16 vCPUs.", "r²SCAN single point with band energies (20 atoms, 968 k-points, bands at 130 k-points, spin-polarised): 2.8 min on 16 vCPUs (Intel Xeon).", "Together these used 12 vCPU-hours."]}}